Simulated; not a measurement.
{"fragment": "BH", "formula": "BH", "face": "Ru(0001)", "about": "Part of a network of reactions for the thermal atomic layer deposition of Ru on itself. The slab was cut from the crystal at rev-vdW-DF2's lattice (a = 2.711, c = 4.276 Å), and is 6.4 Å thick, with its lowest 50% of atoms held. In rev-vdW-DF2's tests of this slab with Cl, CO and an adatom, a finer k-mesh than the energies' moved an energy of adsorption by up to 0.01 eV (0.5%), a wider cell (where the site was the same) by 0.01 eV (0.6%), and more held layers by 0.07 eV (3.3%), where the percentages are of those energies' mean size.", "method": "Plane-wave PAW DFT. rev-vdW-DF2 made the structures and vibrations, from starts that learned potentials proposed, and r²SCAN+rVV10, optB88-vdW and RPBE are single points on those structures. optB88-vdW is close kin to rev-vdW-DF2, so their agreement shows little, and RPBE has no dispersion, so it binds large fragments too weakly. A star marks what is adsorbed. Each fragment is alone in its cell on a clean face, where a film that grows is crowded and rough. Energies are electronic, with no zero-point energy unless they say so. The slab is Ru64, with its lowest 32 atoms held, in a cell of 1.02 nm² by 22.5 Å, with a dipole correction. Its k-mesh is 2×2 shifted for structures and 3×3 shifted for energies, which are extrapolated from a Gaussian smearing of 0.2 eV. Each energy had a search for lower electronic states. rev-vdW-DF2's also tested for a magnet, and the other methods have spin only where it found one. Free molecules and solids were relaxed in rev-vdW-DF2 too, in cells and meshes of their own, and each method has one cutoff for them and the slab. Atoms count as bonded within 1.22 times the sum of their covalent radii plus 0.1 Å, and hollows of different stacking aren't told apart. Wavenumbers are with the slab held still, so by the reduced mass the stretch of a bond to one of its atoms is too low, by up to about half where that atom is much the lighter.", "search": "The learned potential PET-MAD relaxed 32 starts, which were made by docking it at random sites. It then tried 16 changes to the lowest. Another learned potential relaxed 48 more starts. DFT relaxed 2 of the proposed structures.", "known_errors": ["Against 9 binding energies of H, O and small molecules on Ru, Rh and Ir, derived from measurements, the mean absolute error was 0.33 eV (29% of the mean size) in rev-vdW-DF2, 0.49 (43%) in r²SCAN+rVV10, 0.33 (29%) in optB88-vdW and 0.29 (25%) in RPBE. In rev-vdW-DF2, all of them were too strong. RPBE's error is mostly that of NH₃ and two alkanes, which it binds too weakly or not at all. In rev-vdW-DF2, 7 differences between them of over 0.2 eV (0.61 on average) were 25% off, and 100% had the right sign. So rev-vdW-DF2 missed our pass mark (0.2 eV and 25%, with differences under 50% off and 85% right in sign). Trends between faces are barely tested. No measured case had a halogen, a precursor or a large ligand, or was on Mo or a compound.", "A random 75 early fragments were searched again, about three times as hard and from another seed. In rev-vdW-DF2 that found a state over 0.1 eV lower (3% of a mean formation energy) in 6 of them, by at most 0.8 eV. The larger ones among them had had about 50 to 65 starts on PET-MAD, where later ones have 112."], "formation_energy_eV": {"reaction": "BH3(g) → BH* + H2(g)", "rev-vdW-DF2": -1.72, "r²SCAN+rVV10": -1.84, "optB88-vdW": -1.6, "RPBE": -1.38, "range": "0.46 eV, 28% of their mean size (0.24 eV without RPBE)", "signs": "agree"}, "in_rev-vdW-DF2": {"bonded": "B to 3 Ru", "bonds_to_the_slab_Å": {"B1–Ru(s)": [2.11, 2.12, 2.12]}, "own_bonds_Å": {"B1–H2": 1.21}, "bader_charge_e": -0.02, "bader_charges_e": {"B1": 0.51, "H2": -0.53}, "work_function_eV": {"clean": 5.3, "with_it": 5.36}, "d_band_centre_of_the_bonded_atoms_when_clean_eV": -1.46, "largest_move_of_a_slab_atom_Å": 0.11, "wavenumbers_cm-1": "307 309 441 449 489 2489", "poses_and_their_eV_above_it_on_the_structures_mesh": [["B to 3 Ru", 0.0], ["B to 3 Ru; H to 1 Ru", 0.05]], "structure_Å": "B1 0.00 0.00 1.37; H2 -0.02 0.01 2.58; Ru(s) -1.44 -0.83 0.06; Ru(s) 1.43 -0.83 0.05; Ru(s) 0.00 1.66 0.06"}, "run_times": ["a search for a fragment's poses with the learned potential PET-MAD (66 atoms): 99 s on 16 vCPUs (AMD EPYC).", "relaxations with a learned potential, and not DFT (66 atoms): 4 s on one shared H100.", "rev-vdW-DF2 relaxation of a slab, 3 runs (64 to 66 atoms): 29 to 38 s each on 16 vCPUs (AMD EPYC).", "rev-vdW-DF2 single point on a slab, with a search for lower electronic states, 3 runs (64 to 66 atoms): 16 to 310 s each on 16 vCPUs (AMD EPYC).", "r²SCAN+rVV10 single point on a slab, with a search for lower electronic states, 2 runs (64 to 66 atoms): 124 to 130 s each on 16 vCPUs (AMD EPYC).", "optB88-vdW single point on a slab, with a search for lower electronic states, 2 runs (64 to 66 atoms): 32 to 47 s each on 16 vCPUs (AMD EPYC).", "RPBE single point on a slab, with a search for lower electronic states, 2 runs (64 to 66 atoms): 24 to 30 s each on 16 vCPUs (AMD EPYC).", "rev-vdW-DF2 force constants of an adsorbate by finite differences in the DFT code (66 atoms): 129 s on 16 vCPUs (AMD EPYC)."]}